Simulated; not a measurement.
{"formula": "AsTe3", "space_group": "R-3m", "property": "optical response and colour of a metal", "method": {"name": "r²SCAN+rVV10", "program": "dft", "known_error": "In our tests on 21 metals, its reflectance near 633 nm missed the measured one by 4 percentage points in the median, but by 19 to 28 in copper, TiN and AuAl₂, and in an earlier test by 38 in VN."}, "notes": ["The spectrum is that of independent particles, without local fields or spin–orbit coupling. The free electrons' damping isn't calculated, but taken as 0.1 eV. The transitions between bands are smeared by 0.1 eV, and their lifetimes, which would smooth peaks and dips, are left out.", "A reflectance is a flat surface's at normal incidence, and the colour is that of its mirror reflection in daylight. They and ε are means over polarisations. The film is free-standing and has that mean ε, and the sunlight is AM1.5G. The sphere is far smaller than the wavelength, and a value for a range is a mean over photon energy.", "The lowest plasmon is taken as the first energy at which ε₁ rises through zero with an ε₂ under 2, or under 5 if that zero is sharp. The strongest peak of energy loss can lie far higher."], "values": {"unscreened_plasma_energy_of_free_electrons_eV": 10.63, "least_unscreened_plasma_energy_over_polarisations_eV": 10.36, "polarisation_of_plasmon_and_onset": "none, as they are those of the mean ε", "lowest_plasmon_eV": 5.81, "interband_onset_eV": null, "reflectance_percent": {"450 nm": 94, "550 nm": 95, "633 nm": 96, "650 nm": 96}, "permittivity_at_633_nm": {"ε1": -35, "ε2": 4.4}, "interband_ε2": {"0.5 eV": 108, "0.75 eV": 52, "1 eV": 21, "1.25 eV": 10, "1.5 eV": 5.8, "2 eV": 2.8, "3 eV": 1.4, "5 eV": 0.81}, "plasmonic_quality_−ε1/ε2_at_633_nm": 7.9, "colour_CIELAB": {"L*": 98, "a*": 0, "b*": 1, "C*": 1}, "sunlight_absorbed_by_an_opaque_piece_percent": 4, "daylight_through_a_10_nm_film_percent": 25, "width_of_hyperbolic_range_eV": 0.0, "absorption_of_a_small_sphere_in_water_um2_per_um3": {"400 to 700 nm": 2.9, "700 to 1350 nm": 0.36}, "mean_interband_ε2_from_800_to_2500_nm": 33}, "structure": {"cell": {"a": 4.234, "c": 21.968}, "sites": [["As", "3a", 0, 0, 0], ["Te", "3b", 0, 0, 0.5], ["Te", "6c", 0, 0, 0.2584]], "relaxed_in": "r²SCAN+rVV10", "starting_structure": "a calculated one from the Alexandria database"}, "ground_state": {"method": "r²SCAN+rVV10", "program": "dft", "energy_above_hull_meV_per_atom": 100, "magnetic_order": "none"}, "notes_on_the_results": {"notes": ["The free electrons' plasma energy is 10.63 eV (10.4 across c and 11.1 along c). With the transitions between bands, the lowest plasmon lies at 5.81 eV, where the mean ε₁ rises through zero and ε₂, with the free electrons' part, is 0.94. By axis, the lowest plasmons are: 5.71 eV across c and 5.99 eV along c.", "Up to 8 eV, the mean ε₂ of the transitions between bands has a local peak of 9.7 at 7.2 eV. It is already over 1 at 0.3 eV, the lowest energy that is looked at, so no onset is given. But it falls under 1 higher up. Counting only energies below 5 eV, it stays there longest from 4.13 eV, and that stretch ends at 6.44 eV. A clear window, in which it stays under 1 just above the plasmon, is looked for only where the plasmon lies under 5 eV.", "Between 0.5 and 5 eV, a small sphere of it in water absorbs with its most prominent peak at 4.78 eV, where its cross-section for each volume is 418 μm² per μm³ and ε is −3.7 + 0.72i for the polarisation that absorbs most. The sphere's plasmon needs ε₁ near −3.5 and a small ε₂.", "From 5.71 eV to 5.99 eV, ε₁ is negative for one polarisation and positive for another, and that is the widest of several such stretches. But to count as hyperbolic it has to be larger in size than ε₂ in both, and no such range is 0.05 eV wide. Within that stretch it comes nearest at 5.89 eV, where ε is 0.49 + 1.1i across c and −0.33 + 0.74i along c.", "The remaining notes are on the crystal's structure and ground state.", "The crystal's relaxation began in space group C2/m with 4 atoms in the primitive cell, and ended within 0.03 Å of the higher symmetry of space group R-3m."]}, "run_times": {"this_property": ["r²SCAN+rVV10 single point with independent-particle optics (4 atoms, 500 k-points, 32 empty bands): 28 min on 4 vCPUs (AMD EPYC)."]}}